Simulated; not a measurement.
{"formula": "Zr2Pd3Si4", "space_group": "Cmce", "property": "electric field gradients and quadrupole couplings", "method": {"name": "r²SCAN", "program": "our DFT code", "known_error": "In our tests on 74 crystals, 83 quadrupole couplings of various elements lay typically 10% from the measured ones, and within 25% four times in five, though small ones can be far off."}, "notes": ["The gradients are for atoms at rest. Vzz is the tensor's principal value of largest size. A coupling is the size of eQVzz/h, for the isotope's tabulated quadrupole moment Q (Stone, IAEA, INDC(NDS)-0833, 2021). A site's number counts its element's sites in the structure's order."], "caution": "Some of these results are doubtful; see the notes after them.", "structure": {"cell": {"a": 5.457, "b": 14.404, "c": 7.107}, "sites": [["Zr", "8f", 0, 0.0987, 0.4033], ["Pd", "4a", 0, 0, 0], ["Pd", "8e", 0.25, 0.2717, 0.25], ["Si", "8e", 0.25, 0.4384, 0.25], ["Si", "8f", 0, 0.1774, 0.0283]], "relaxed_in": "r²SCAN", "starting_structure": "a calculated one from the Alexandria database"}, "values": {"sites": {"Zr": {"Vzz_1e21_V_per_m2": -7.07, "asymmetry": 0.57, "isotope": "91Zr", "quadrupole_coupling_size_MHz": 30.1, "highest_NQR_line_MHz": 8.54}, "Pd1": {"Vzz_1e21_V_per_m2": -3.94, "asymmetry": 0.24, "Vzz_axis": "at 35° to its shortest bond (to Si)", "isotope": "105Pd", "quadrupole_coupling_size_MHz": 62.9, "highest_NQR_line_MHz": 18.7}, "Pd2": {"Vzz_1e21_V_per_m2": -3.53, "asymmetry": 0.45, "Vzz_axis": "at 90° to its shortest bond (to Si)", "isotope": "105Pd", "quadrupole_coupling_size_MHz": 56.3, "highest_NQR_line_MHz": 16.3}, "Si1": {"Vzz_1e21_V_per_m2": 3.82, "asymmetry": 0.08}, "Si2": {"Vzz_1e21_V_per_m2": -2.04, "asymmetry": 0.69}}}, "ground_state": {"method": "r²SCAN", "program": "our DFT code", "energy_above_hull_meV_per_atom": 56, "magnetic_order": "none"}, "notes_on_the_results": {"notes": ["By Löwdin's projections, Pd1's d orbitals hold 9.18 electrons, and dxy + dx²−y² − (dxz + dyz)/2 − dz² is +0.03, with z along the axis of Vzz; Pd2's d orbitals hold 9.22 electrons, and dxy + dx²−y² − (dxz + dyz)/2 − dz² is −0.06, with z along the axis of Vzz. These counts move charge from anions to cations, so they compare only between sites with like neighbours, and to about 0.03 electron. A positive imbalance makes Vzz more positive, but uneven p orbitals, which aren't counted, often outweigh it.", "The gradient at Pd1 and Pd2 is what is left of large parts that cancel. In our repeats of gradients over 0.3 × 10²¹ V/m² that passed our other checks, our DFT code's and VASP's sizes differed by over a quarter at 3 of 36 sites of Pd and 12 of 55 of Pt.", "At Zr, Si1 and Si2, a coarser mesh of k-points may change the gradient by up to a quarter, or by 0.04 × 10²¹ V/m² where it is small."]}, "run_times": {"this_property": ["Our DFT code, r²SCAN single point with electric field gradients, 2 runs (18 atoms): 14 s (320 k-points) and 17 s (756 k-points) on 16 vCPUs (AMD EPYC).", "Our DFT code, r²SCAN single point (18 atoms, 320 k-points): 17 s on 16 vCPUs (AMD EPYC).", "Together these used 13 vCPU-minutes."]}}